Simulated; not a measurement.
{"series": "Ions by the loss of OH2 from B(OH2)X2, in the gas", "what_changes": "the ligand X", "about": "These values are gathered from the members' own records, and the series may have further members that aren't given here. A pair of members is compared in the methods that have both. The methods disagree on it if two put it in opposite orders, each by more than any stated margin, and it's otherwise too close to tell if one is within that margin. Signs are counted likewise. A percentage is null where the mean size is within the margin. Agreement between methods doesn't show that they're right.", "quantities": [{"quantity": "the threshold at 0 K of dissociative ionisation, in eV", "methods_and_checks": ["A threshold is the least energy that an electron has to bring for the parts at rest, with no barrier or resonance calculated, and a negative one means that the step gives out energy. Single points in PySCF, in a triple-zeta basis with diffuse functions (quadruple zeta for CCSD(T)), on ωB97X-D3(BJ) structures, with a shared spin–orbit shift and, unless the value is vertical, zero-point energy. A member may never have been made. Each ion has the lowest form that any start reached. Other isomers weren't searched for, and may lie lower. The check that follows covers only the members that are marked as within it. On 16 measured thresholds of dissociative ionisation (of halomethanes, three hydrides and three carbonyls), ωB97M-V is off by a mean of 0.25 eV (2.1%), which passes the limit of 3% that was set beforehand, as do its trends."], "members": [{"member": "e⁻ + BH2(OH2) → BH2⁺ + H2O + 2 e⁻ (X = H)", "ωB97M-V": 8.74, "PBE0-D3(BJ)": 9.09, "r²SCAN-D4": 9.21, "B2GP-PLYP-D3(BJ)": 8.71, "CCSD(T)": 8.75}, {"member": "e⁻ + BMe2(OH2) → BMe2⁺ + H2O + 2 e⁻ (X = Me)", "ωB97M-V": 6.06, "PBE0-D3(BJ)": 6.3, "r²SCAN-D4": 6.34, "B2GP-PLYP-D3(BJ)": 6.14, "CCSD(T)": 6.25}, {"member": "e⁻ + BCl2(OH2) → BCl2⁺ + H2O + 2 e⁻ (X = Cl)", "ωB97M-V": 7.53, "PBE0-D3(BJ)": 7.82, "r²SCAN-D4": 7.84, "B2GP-PLYP-D3(BJ)": 7.57, "CCSD(T)": 7.64}], "agreement": {"margin": 0.05, "all methods": {"on_each_member's_sign": {"agree": 3, "disagree": 0}, "on_each_pair's_order": {"agree": 3, "disagree": 0}}, "PBE0-D3(BJ) against ωB97M-V": {"on_each_member's_sign": {"agree": 3, "disagree": 0}, "on_each_pair's_order": {"agree": 3, "disagree": 0}, "mean_difference": 0.293, "mean_absolute_difference_as_percent_of_the_mean_size": 3.9, "mean_absolute_difference_in_changes_between_members_as_percent_of_their_mean_size": 4.1}, "r²SCAN-D4 against ωB97M-V": {"on_each_member's_sign": {"agree": 3, "disagree": 0}, "on_each_pair's_order": {"agree": 3, "disagree": 0}, "mean_difference": 0.353, "mean_absolute_difference_as_percent_of_the_mean_size": 4.7, "mean_absolute_difference_in_changes_between_members_as_percent_of_their_mean_size": 7.1}, "B2GP-PLYP-D3(BJ) against ωB97M-V": {"on_each_member's_sign": {"agree": 3, "disagree": 0}, "on_each_pair's_order": {"agree": 3, "disagree": 0}, "mean_difference": 0.03, "mean_absolute_difference_as_percent_of_the_mean_size": 0.7, "mean_absolute_difference_in_changes_between_members_as_percent_of_their_mean_size": 4.1}, "CCSD(T) against ωB97M-V": {"on_each_member's_sign": {"agree": 3, "disagree": 0}, "on_each_pair's_order": {"agree": 3, "disagree": 0}, "mean_difference": 0.103, "mean_absolute_difference_as_percent_of_the_mean_size": 1.4, "mean_absolute_difference_in_changes_between_members_as_percent_of_their_mean_size": 6.7}}}, {"quantity": "the threshold at 0 K of dissociative attachment, with the electron on what remains, in eV", "methods_and_checks": ["A threshold is the least energy that an electron has to bring for the parts at rest, with no barrier or resonance calculated, and a negative one means that the step gives out energy. Single points in PySCF, in a triple-zeta basis with diffuse functions (quadruple zeta for CCSD(T)), on ωB97X-D3(BJ) structures, with a shared spin–orbit shift and, unless the value is vertical, zero-point energy. A member may never have been made. Each ion has the lowest form that any start reached. Other isomers weren't searched for, and may lie lower. Thresholds of attachment aren't checked against measurements."], "members": [{"member": "e⁻ + BH2(OH2) → BH2⁻ + H2O (X = H)", "note": "The singlet of BH2⁻ lies too close to its triplet to be sure of its spin.", "ωB97M-V": 0.31, "PBE0-D3(BJ)": 0.26, "r²SCAN-D4": 0.18, "B2GP-PLYP-D3(BJ)": 0.36, "CCSD(T)": 0.28}, {"member": "e⁻ + BMe2(OH2) → BMe2⁻ + H2O (X = Me)", "ωB97M-V": 0.13, "PBE0-D3(BJ)": 0.34, "r²SCAN-D4": 0.39, "B2GP-PLYP-D3(BJ)": 0.19, "CCSD(T)": 0.02}, {"member": "e⁻ + BCl2(OH2) → BCl2⁻ + H2O (X = Cl)", "ωB97M-V": -1.1, "PBE0-D3(BJ)": -0.79, "r²SCAN-D4": -0.73, "B2GP-PLYP-D3(BJ)": -0.95, "CCSD(T)": -1.14}], "agreement": {"margin": 0.05, "all methods": {"on_each_member's_sign": {"agree": 2, "disagree": 0, "too_close_to_tell": 1}, "on_each_pair's_order": {"agree": 2, "disagree": 1}}, "PBE0-D3(BJ) against ωB97M-V": {"on_each_member's_sign": {"agree": 3, "disagree": 0}, "on_each_pair's_order": {"agree": 2, "disagree": 1}, "mean_difference": 0.157, "mean_absolute_difference_as_percent_of_the_mean_size": 37.0, "mean_absolute_difference_in_changes_between_members_as_percent_of_their_mean_size": 25.5}, "r²SCAN-D4 against ωB97M-V": {"on_each_member's_sign": {"agree": 3, "disagree": 0}, "on_each_pair's_order": {"agree": 2, "disagree": 1}, "mean_difference": 0.167, "mean_absolute_difference_as_percent_of_the_mean_size": 49.4, "mean_absolute_difference_in_changes_between_members_as_percent_of_their_mean_size": 35.5}, "B2GP-PLYP-D3(BJ) against ωB97M-V": {"on_each_member's_sign": {"agree": 3, "disagree": 0}, "on_each_pair's_order": {"agree": 3, "disagree": 0}, "mean_difference": 0.0867, "mean_absolute_difference_as_percent_of_the_mean_size": 16.9, "mean_absolute_difference_in_changes_between_members_as_percent_of_their_mean_size": 7.1}, "CCSD(T) against ωB97M-V": {"on_each_member's_sign": {"agree": 2, "disagree": 0, "too_close_to_tell": 1}, "on_each_pair's_order": {"agree": 3, "disagree": 0}, "mean_difference": -0.06, "mean_absolute_difference_as_percent_of_the_mean_size": 11.7, "mean_absolute_difference_in_changes_between_members_as_percent_of_their_mean_size": 5.7}}}]}